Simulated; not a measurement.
{"formula": "Ti2Pd8Sb", "space_group": "C2/m", "property": "Bader charges", "method": {"name": "r²SCAN, with Bader's analysis of the density", "program": "our DFT code", "known_error": "In our tests on over 100 crystals, our DFT code's and VASP's mean charges of an element differed by 0.01 e in the median, and by about 0.3 e at most, in perchlorates, where our DFT code's match a calculation with all the electrons."}, "notes": ["Sites are numbered by element in the order of the structure's list, and are given only where an element's atoms differ by 0.05 e or more.", "A Bader charge is not an oxidation state: in a salt it's usually smaller, and in an alloy it also counts how the atoms share the space.", "Our own script averages the atoms' charges, and gives any maximum of the density on a bond between two like atoms of a non-metal or metalloid to those atoms.", "Electrons between the atoms, as in an electride, count as an atom's unless the density has a maximum there.", "The values leave out spin–orbit coupling."], "values": {"mean_charges_e": {"Ti": 1.57, "Pd": -0.45, "Sb": 0.5}, "charges_of_unlike_sites_e": {"Pd1": -0.48, "Pd2": -0.47, "Pd3": -0.56, "Pd4": -0.3}, "mean_basin_volumes_Å3": {"Ti": 9.5, "Pd": 16.8, "Sb": 17.9}}, "structure": {"cell": {"a": 14.099, "b": 4.025, "c": 6.264, "beta": 105.77}, "sites": [["Ti", "4i", 0.2837, 0, 0.3398], ["Pd", "4i", 0.0987, 0, 0.465], ["Pd", "4i", 0.1796, 0, 0.9204], ["Pd", "4i", 0.3431, 0, 0.7767], ["Pd", "4i", 0.4569, 0, 0.2649], ["Sb", "2a", 0, 0, 0]], "relaxed_in": "r²SCAN", "starting_structure": "a calculated one from the Alexandria database"}, "ground_state": {"method": "r²SCAN", "program": "our DFT code", "energy_above_hull_meV_per_atom": 72, "magnetic_order": "none"}, "run_times": {"this_property": ["Our DFT code, r²SCAN single point with Bader charges (11 atoms, 576 k-points): 33 s on 16 vCPUs (Intel Xeon)."]}}